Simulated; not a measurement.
{"formula": "Co5As2", "space_group": "P6_3cm", "property": "magnetic ground state among collinear orders", "method": {"name": "r²SCAN", "program": "dft", "known_error": "On metals of V to Ni other than oxides and halides in our tests, it told rightly whether a magnet has a net moment or is an antiferromagnet in 82 of 96, made strong magnets' net moments 14% too large on average, and gave moments to 13 of 22 that have no magnetic order. Its competing phases and elements may have used any of our builds. Put on one zero, their energies agreed within 0.13 meV per atom in nine of ten, but about one magnetic run in fifty ended in another state."}, "notes": ["The moments are spins alone, and a site's is that within a sphere whose radius is about 0.4 of its atom's shortest bond.", "A label such as Co1 counts that element's sites, in the structure's order.", "Moments that are too large can reverse the polarisation's sign, as they do in iron.", "r²SCAN puts the magnetic metals Cr, Fe and Co too low in energy beside many of their compounds, so one that has been made can seem unstable, most of all where that element is among its competing phases.", "In our tests r²SCAN made most magnetic metals' net moments too large, a few by over half. A weak moment can be several times too large, and even a large one may not be real."], "caution": "Some of these results are doubtful; see the notes after them.", "structure": {"cell": {"a": 6.76, "c": 12.276}, "sites": [["Co", "2a", 0, 0, 0], ["Co", "4b", "1/3", "2/3", 0.1378], ["Co", "6c", 0.2717, 0, 0.1706], ["Co", "6c", 0.3133, 0, 0.3741], ["Co", "6c", 0.3669, 0, 0.9738], ["Co", "6c", 0.362, 0, 0.7675], ["As", "2a", 0, 0, 0.3049], ["As", "4b", "1/3", "2/3", 0.3346], ["As", "6c", 0.3311, 0, 0.5677]], "relaxed_in": "r²SCAN", "starting_structure": "a calculated one from the Materials Project"}, "values": {"magnetic_order": "ferromagnetic", "kind_of_order_is_decided_in_this_method": true, "net_moment_μB_per_formula_unit": 5.47, "magnetisation_T": 0.79, "site_moments_μB": {"Co1": 0.87, "Co2": 1.11, "Co3": 1.52, "Co4": 0.82, "Co5": 1.5, "Co6": 1.05}, "spin_polarisation_at_fermi_level_percent": -44, "list_of_orders": [{"order": "parallel spins", "energy_meV_per_magnetic_atom": 0}, {"order": "spins opposed in none of the Co4–Co5 pairs at 2.48 Å, all of the Co3–Co5 pairs at 2.50 Å, none of the Co3–Co4 pairs at 2.51 Å and all of the Co4–Co4 pairs at 6.49 Å", "energy_meV_per_magnetic_atom": 26}, {"order": "spins opposed in none of the Co4–Co5 pairs at 2.48 Å, none of the Co3–Co5 pairs at 2.50 Å, all of the Co3–Co4 pairs at 2.51 Å and all of the Co4–Co4 pairs at 6.49 Å", "energy_meV_per_magnetic_atom": 44}, {"order": "spins opposed in all of the Co4–Co5 pairs at 2.48 Å, all of the Co3–Co5 pairs at 2.50 Å, none of the Co3–Co4 pairs at 2.51 Å and none of the Co4–Co4 pairs at 6.49 Å", "energy_meV_per_magnetic_atom": 86}]}, "ground_state": {"method": "r²SCAN", "program": "dft", "energy_above_hull_meV_per_atom": 134}, "notes_on_the_results": {"notes": ["By their coarse meshes of k-points, the list's energies can be several meV off.", "The polarisation is averaged over about 0.1 eV, and is negative since it favours the minority spin.", "This is the lowest state found from 37 collinear starts. The list's distances and energies, per Co, are from rougher runs with fewer k-points, on the structure relaxed from parallel spins. With the two compared states relaxed and with the full k-points, the best other state lies 22 meV per Co higher. The list leaves out further states, from +49 up.", "It isn't a half-metal: the minority spin has a gap of 0.07 eV, but the Fermi level lies 0.10 eV below it."]}}